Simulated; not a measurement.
{"formula": "Y2MgCo", "space_group": "P4/mmm", "property": "magnetocrystalline anisotropy and orbital moments", "method": {"name": "r²SCAN with spin–orbit coupling, in the projected form, by second variation, summed by tetrahedra", "program": "dft", "known_error": "On 20 ferromagnetic metals in our tests, given their measured structures and orders, it had the measured easy direction for 16 and the anisotropy constant within a factor of two for 10, but another order can reverse its sign. r²SCAN has no unique form for spins that can tilt. On 60 random magnets with small cells, in the DFT code but with smearing, older PAW data and coarser k-meshes, the spin–orbit part in its multicollinear form, which we trust less, differed from the projected form's by a median of 21%, and had the other sign for 6. In the projected form, second variation came within 10% of self-consistent runs for 56 of the 58 of those that had both."}, "notes": ["The anisotropy is for 0 K, and includes the dipolar energy. We haven't tested the orbital moments against measurements.", "The remaining notes are on the crystal's structure and ground state.", "r²SCAN can give a metal moments that are too large, or that the real one lacks, and can choose the wrong order."], "values": {"anisotropy_constant_MJ_per_m3": -0.046, "anisotropy_energy_meV_per_magnetic_atom": -0.028, "easy_plane_at_right_angles_to": "c", "direction_is_clear_of_the_k_point_error": true, "spin_magnetisation_T": 0.13, "orbital_moments_μB": {"spins along c": {"Y": -0.005, "Co": 0.058}, "spins along a": {"Y": -0.006, "Co": 0.06}}}, "structure": {"cell": {"a": 3.45, "c": 8.055}, "sites": [["Y", "2g", 0, 0, 0.2976], ["Mg", "1c", 0.5, 0.5, 0], ["Co", "1d", 0.5, 0.5, 0.5]], "relaxed_in": "r²SCAN", "starting_structure": "a calculated one from the Alexandria database"}, "ground_state": {"method": "r²SCAN", "program": "dft", "energy_above_hull_meV_per_atom": 0, "magnetic_order": "ferromagnetic"}, "notes_on_the_results": {"notes": ["Spin–orbit coupling is added to the collinear state by second variation. In r²SCAN the spin moments within atomic spheres are Y −0.12, Mg 0.08, Co 1.58 μB.", "The spins lie in the plane at right angles to c. Along c they cost 0.0277 meV per magnetic atom more, so K = −0.046 MJ/m³, to within about 0.007 from the k-points and how they are summed.", "In meV per magnetic atom, the energy along a less that along c is made of −0.0166 from spin–orbit coupling in second variation with smearing, −0.0045 from removing the smearing and −0.0066 from the dipolar fields between the atoms (without a sample's shape). Half the change in each element's spin–orbit energy is Y −0.0081, Mg +0.0011, Co −0.0096. That splits what two elements cause together equally between them, and would add up to the first part if second order were exact.", "Orbital moments are means over a site's atoms, projected on orthogonalised (Löwdin) atomic orbitals, in second variation, and positive where parallel to the atom's spin.", "The anisotropy field 2|K|/M would be 0.91 T, but no field, magnetic hardness or energy product is given as a value where μ₀M is under 0.2 T.", "The dipolar part is summed over the spin density of the run without spin–orbit coupling. It leaves out each atom's field on itself, taking an atom to be all the points that lie nearest to it. With touching spheres as the atoms, it would be −0.0069 meV per magnetic atom, in place of −0.0066.", "In its projected form, r²SCAN sees the spin density only along the direction that is being tested, so a tilt of the spins away from that direction has no exchange field.", "The finest k-mesh has 3,456 points. The directions' energies are summed on it by tetrahedra, which have no smearing but converge more slowly with the k-mesh. The density, the spin and orbital moments and the elements' shares have a Gaussian smearing of 0.1 eV. The PAW data and the cutoff, of 561 eV, are the defaults of the DFT code."]}, "run_times": {"this_property": ["r²SCAN single point (4 atoms, 432 k-points, spin-polarised): 28 s on 4 vCPUs (Intel Xeon).", "NumPy and SciPy, dipolar sum over the spin density: 3 s on 4 vCPUs (Intel Xeon).", "r²SCAN single point with force-theorem magnetic anisotropy, continued from the converged state (4 atoms, 432 k-points, 3,456-point k-mesh for the non-self-consistent bands, spin-polarised): 2.7 min on 4 vCPUs (Intel Xeon).", "Together these used 13 vCPU-minutes."]}}